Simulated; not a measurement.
{"material": "amorphous Fe₇₈B₁₃Mo₉", "nominal_atomic_percent": {"B": 13.0, "Fe": 78.0, "Mo": 9.0}, "how_its_cells_were_made": "The learned potential PET-OMat-S 1.0 cooled 4 melts of about 100 atoms (starting temperature 2900 to 3300 K) at 78 to 92 K/ps, with its pressure corrected to DFT's, to 45% of their starting temperature, and then to 300 K in a few ps. VASP, in r²SCAN at one k-point, with collinear spin from a ferromagnetic start, then relaxed each glass's atoms and volume at 0 K. So fast a quench leaves more disorder than a real glass has, and the composition may really crystallise or unmix.", "cell": "Number 1 of 4. One cell's values scatter about the glass's.", "atoms_in_the_cell": {"B": 12, "Fe": 76, "Mo": 9}, "structure": {"method": "A learned potential's quench, relaxed in r²SCAN by VASP.", "cubic_cell_side_angstrom": 10.376, "positions_angstrom": {"B": [[1.71, 5.74, 5.08], [7.34, 0.37, 7.24], [10.37, 8.75, 2.82], [0.77, 2.04, 8.79], [1.81, 8.33, 8.48], [9.9, 6.17, 8.52], [6.61, 7.81, 0.1], [10.12, 1.06, 9.96], [1.37, 8.09, 2.01], [3.47, 0.3, 3.45], [8.78, 6.61, 7.22], [5.5, 4.68, 0.29]], "Fe": [[8.56, 1.59, 5.72], [1.6, 5.99, 8.73], [3.58, 9.39, 7.67], [8.18, 7.28, 9.14], [8.57, 7.93, 1.01], [4.8, 6.58, 0.98], [3.67, 5.07, 9.91], [6.09, 9.12, 8.69], [3.49, 8.49, 2.41], [8.29, 8.82, 3.14], [0.79, 10.17, 8.61], [6.36, 7.49, 4.89], [0.23, 7.84, 9.94], [4.07, 0.46, 1.5], [7.7, 9.81, 5.15], [6.31, 7.9, 2.22], [2.31, 9.05, 0.18], [9.1, 7.65, 5.17], [8.98, 1.82, 8.28], [7.31, 5.86, 0.8], [7.76, 6.05, 3.29], [2.05, 1.66, 4.66], [8.65, 9.75, 9.16], [9.39, 3.7, 6.24], [4.56, 2.29, 3.48], [4.95, 7.43, 7.03], [0.45, 1.74, 6.6], [7.86, 3.49, 4.24], [10.35, 8.03, 7.51], [6.29, 1.82, 1.75], [2.5, 2.25, 2.31], [7.9, 5.52, 5.69], [6.24, 1.54, 5.09], [4.15, 0.67, 9.46], [0.17, 1.75, 1.89], [9.79, 3.15, 10.32], [2.36, 7.24, 6.76], [1.68, 3.96, 6.24], [5.33, 3.6, 8.7], [6.11, 4.19, 2.29], [3.7, 5.31, 7.62], [5.92, 5.25, 6.85], [9.45, 10.02, 6.79], [5.72, 4.38, 4.64], [2.56, 1.23, 7.39], [9.85, 5.54, 0.14], [10.15, 9.85, 1.01], [5.86, 6.26, 9.08], [7.07, 9.87, 1.0], [10.3, 2.76, 4.14], [3.63, 4.52, 1.91], [0.16, 5.86, 6.49], [5.2, 1.2, 7.39], [2.0, 6.41, 0.8], [3.82, 5.88, 5.38], [1.71, 3.86, 0.1], [2.7, 4.07, 4.11], [4.81, 8.93, 0.3], [5.66, 9.59, 6.22], [2.84, 3.2, 8.57], [1.7, 10.16, 2.55], [8.71, 3.91, 2.06], [4.38, 2.72, 0.44], [6.99, 3.0, 6.85], [8.41, 1.39, 0.61], [10.15, 6.67, 2.29], [3.77, 8.45, 4.9], [2.45, 6.34, 3.11], [7.19, 3.54, 10.36], [4.89, 6.3, 3.34], [7.58, 8.27, 7.03], [0.32, 4.03, 8.28], [10.03, 5.21, 4.27], [3.91, 0.5, 5.43], [3.6, 7.43, 9.14], [1.66, 9.74, 6.11]], "Mo": [[5.71, 10.01, 3.49], [8.2, 1.09, 3.11], [1.96, 1.25, 0.08], [0.88, 4.34, 2.22], [8.16, 4.73, 8.38], [10.19, 0.05, 4.31], [6.64, 1.3, 9.3], [1.13, 7.85, 4.52], [4.14, 3.08, 6.14]]}}, "density": {"method": "The volume that VASP's r²SCAN gave after the learned potential's quench.", "known_error": "Against 31 measured amorphous metals it was 3% high on average, and its root-mean-square error in a change was 9%.", "g_per_cm3": 7.79}}